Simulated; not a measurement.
{"formula": "Os3Al2Si3", "space_group": "P-1", "property": "band gap", "method": {"name": "HSE06, without phonons or spin–orbit coupling, but for the values that name the coupling", "program": "dft", "known_error": "In our tests on 13 compounds of Ru, Rh or Os without moments, to which it gave under 2.3 eV, HSE06's gap was always wider than the measured one, by 0.35 eV on average."}, "notes": ["The change that spin–orbit coupling makes to the gap is from HSE06 made self-consistent with it.", "Coordinates of k are in the reciprocal axes of the conventional cell."], "values": {"band_gap_eV": 1.13, "gap_type": "direct", "valence_top_at": "zone-boundary point k = (0, 0.5, 0)", "conduction_bottom_at": "zone-boundary point k = (0, 0.5, 0)", "least_direct_gap_eV": 1.13, "band_gap_with_spin_orbit_eV": 1.1, "least_direct_gap_with_spin_orbit_eV": 1.1}, "structure": {"cell": {"a": 4.765, "b": 6.693, "c": 7.889, "alpha": 103.27, "beta": 106.27, "gamma": 100.35}, "sites": [["Os", "2i", 0.0417, 0.288, 0.4258], ["Os", "2i", 0.1408, 0.3205, 0.0591], ["Os", "2i", 0.367, 0.0244, 0.2341], ["Al", "2i", 0.0475, 0.6448, 0.2658], ["Al", "2i", 0.4262, 0.6736, 0.064], ["Si", "2i", 0.1956, 0.9767, 0.8901], ["Si", "2i", 0.2644, 0.0226, 0.521], ["Si", "2i", 0.4592, 0.585, 0.6474]], "relaxed_in": "r²SCAN", "starting_structure": "a guess, made by putting other elements into another crystal's structure, and relaxing or resizing it with learned potentials"}, "ground_state": {"method": "r²SCAN", "program": "dft", "energy_above_hull_meV_per_atom": 0, "band_gap_eV": 0.68, "band_gap_with_spin_orbit_eV": 0.66, "magnetic_order": "none"}, "run_times": {"this_property": ["HSE06 single point with band energies, 2 runs (16 atoms): 21 s (24 k-points, bands at 1 k-point) and 68 s (72 k-points, bands at 8 k-points) on 16 vCPUs (Intel Xeon).", "HSE06+SOC single point with band energies (16 atoms, 24 k-points, bands at 1 k-point): 2.6 min on 16 vCPUs (Intel Xeon).", "Together these used 66 vCPU-minutes."]}}